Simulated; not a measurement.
{"formula": "Ag2PbRuCl8", "space_group": "P-1", "property": "relaxed structure and formation energy", "method": {"name": "r²SCAN+rVV10", "program": "dft"}, "notes": ["The values with spin–orbit coupling rest on a further run, with no atom moved and the spins started along c. All the others leave it out. In our tests on four compounds of Pb, formation energies lay 0.12 eV per atom below measured enthalpies on average without the coupling, and 0.03 below with it.", "The hull is built from a list of measured and predicted phases of these elements, in the same method. Most of those were relaxed by a learned potential and then loosely by DFT, which in a few left the potential's cell as it was.", "In our tests the cohesive energies of 22 transition metals missed by 0.4 eV per atom on average, and a compound carries its elements' errors in proportion.", "Without spin–orbit coupling, which lowers free atoms of Tl, Pb, Bi and Po, the cohesive energy is too high.", "A label such as Cl1 counts that element's sites, in the structure's order.", "The formation energy is relative to fcc Ag, fcc Pb, hcp Ru and Cl₂ molecules.", "Our list of phases has no other structure of this formula, so none was compared.", "Its gap is called direct or indirect in the zone of the magnetic cell, which is twice as large as the crystal's primitive cell and folds its bands.", "Without a U, the gap in r²SCAN+rVV10 of a compound with moments on an open d shell can be several times too narrow.", "The magnetic orders were compared without spin–orbit coupling, which is strong on Ru, and can change which is lowest.", "r²SCAN+rVV10 can choose the wrong magnetic order, or give one to a crystal that really has none."], "caution": "Some of these results are doubtful; see the notes after them.", "structure": {"cell": {"a": 6.356, "b": 6.137, "c": 8.111, "alpha": 66.6, "beta": 87.78, "gamma": 78.8}, "sites": [["Ag", "2i", 0.4735, 0.2484, 0.2249], ["Pb", "1a", 0, 0, 0], ["Ru", "1b", 0, 0, 0.5], ["Cl", "2i", 0.0308, 0.2984, 0.2095], ["Cl", "2i", 0.1389, 0.2198, 0.6332], ["Cl", "2i", 0.3438, 0.8047, 0.4806], ["Cl", "2i", 0.4268, 0.7282, 0.0883]], "relaxed_in": "r²SCAN+rVV10", "before_relaxation": {"source": "a calculated one from the Alexandria database", "space_group": "P-1", "cell": {"a": 6.487, "b": 6.826, "c": 8.206, "alpha": 72.14, "beta": 88.12, "gamma": 79.46}, "sites": [["Ag", "2i", 0.4716, 0.3252, 0.2135], ["Pb", "1a", 0, 0, 0], ["Ru", "1b", 0, 0, 0.5], ["Cl", "2i", 0.0825, 0.2374, 0.2358], ["Cl", "2i", 0.1333, 0.1925, 0.653], ["Cl", "2i", 0.3307, 0.7943, 0.5062], ["Cl", "2i", 0.4036, 0.7361, 0.0713]]}}, "values": {"formation_energy_eV_per_atom": -0.888, "energy_above_hull_meV_per_atom": 40, "cohesive_energy_eV_per_atom": 3.11, "band_gap_eV": 0.22, "gap_is_direct": false, "least_direct_gap_eV": 0.28, "density_g_per_cm3": 4.71, "volume_Å3_per_atom": 23.71, "magnetic_order": "antiferromagnetic", "kind_of_order_is_decided_in_this_method": true, "net_moment_μB_per_formula_unit": 0.0, "formation_energy_with_spin_orbit_eV_per_atom": -0.862, "band_gap_with_spin_orbit_eV": 0.22, "dimensions_of_bonding": 3, "is_polar": false, "nearest_neighbours_Å": {"Ru–Cl": 2.31, "Ag–Cl": 2.55, "Pb–Cl": 2.85}, "neighbours": {"Ag": "6 Cl at 2.55 to 3.24 Å [1 more Cl at 3.61 Å]", "Pb": "6 Cl (2 at 2.85, 2 at 2.92 and 2 at 2.99 Å) [PbCl₆ octahedron, angles 68 to 112°]", "Ru": "6 Cl (2 at 2.31, 2 at 2.34 and 2 at 2.37 Å) [RuCl₆ octahedron]", "Cl1": "1 Ru at 2.37 Å, 1 Ag at 2.77 Å and 1 Pb at 2.99 Å", "Cl2": "1 Ru at 2.34 Å, 1 Pb at 2.92 Å and 1 Ag at 3.24 Å", "Cl3": "1 Ru at 2.31 Å and 2 Ag at 2.57 and 2.94 Å", "Cl4": "2 Ag at 2.55 and 2.66 Å and 1 Pb at 2.85 Å"}, "shortest_distances_of_other_pairs_Å": {"Ag–Ag": 3.78, "Ag–Ru": 3.79}, "lowest_mixture_of_other_formulas": [{"formula": "Ag2RuCl6", "space_group": "R-3", "share_of_atoms": 0.75, "formation_energy_eV_per_atom": -0.749, "structure_is_by_analogy": true}, {"formula": "PbCl2", "space_group": "Pnma", "share_of_atoms": 0.25, "formation_energy_eV_per_atom": -1.464, "structure_is_from": "the Materials Project"}], "energy_above_that_mixture_meV_per_atom": 40}, "notes_on_the_results": {"notes": ["DFT reaches this structure both by itself and after a learned potential has taken the relaxation's first steps. No distortion of lower symmetry was looked for, except any that an order of spins or orbitals brings, so the crystal may be unstable against one.", "The crystal's relaxation moved far from the starting structure.", "Through its 6 Cl, Ag shares edges with 2 Ag, 1 Pb and 2 Ru, and corners with 2 Pb. Through its 6 Cl, Pb shares edges with 2 Ag and 2 Ru, and corners with 4 Ag. Through its 6 Cl, Ru shares edges with 4 Ag and 2 Pb.", "Spin–orbit coupling changes the gap by at most a third, and on average narrows the direct gaps by under a third of the least one, so the bands are taken not to be inverted by it."], "on_the_method": {"known_error": "On compounds with a large volume per atom in our tests, it missed measured formation enthalpies by 0.06 eV per atom and volumes by 1.7% on average. Its competing phases and elements may have used any of our builds. Put on one zero, their energies agreed within 0.13 meV per atom in nine of ten, but about one magnetic run in fifty ended in another state."}}, "run_times": {"relaxation_and_ground_state": ["The learned potential PET-MAD, first guess at the structure, which DFT may not use (12 atoms): 12 s on 4 vCPUs (AMD EPYC).", "r²SCAN+rVV10 single point, 28 runs: from 4 s (12 atoms, 120 k-points, light settings) to 1.9 min (24 atoms, 168 k-points, spin-polarised) on 16 vCPUs, summing to 12 min.", "r²SCAN+rVV10 relaxation, 3 runs (12 atoms, spin-polarised): from 12 s (36 k-points, 8 steps) to 24 s (144 k-points, 7 steps) on 16 vCPUs, summing to 51 s.", "r²SCAN+rVV10 single point with band energies, 4 runs (24 atoms, spin-polarised): from 28 s (24 k-points, bands at 13 k-points) to 2.7 min (168 k-points, bands at 180 k-points) on 16 vCPUs (Intel Xeon), summing to 7.3 min.", "r²SCAN+rVV10+SOC single point with band energies, 2 runs (24 atoms, 24 k-points): 1.8 min (bands at 13 k-points) and 2.2 min (with a search for the band edges over many further k-points) on 16 vCPUs (Intel Xeon).", "Together these used 6.3 vCPU-hours."]}}